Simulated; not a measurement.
{"step": "HCl* → Cl* + H*", "face": "Al₃Sc(111)", "about": "Part of a network of reactions for the thermal atomic layer deposition of Al3Sc on itself. The slab was cut from the crystal at rev-vdW-DF2's lattice (a = 4.094 Å), and is 7.3 Å thick, with its lowest 50% of atoms held and Al and Sc outermost. In rev-vdW-DF2 it had the lowest surface energy of 9 endings of 5 low-index faces that aren't polar, each in its smallest cell, at chemical potentials midway between those of the film's equilibria with its two neighbouring solids. In rev-vdW-DF2's tests of this slab with Cl, CO and an adatom, a finer k-mesh than the energies' moved an energy of adsorption by up to 0.03 eV (2.3%), a wider cell (where the site was the same) by 0.04 eV (2.8%), and more held layers by 0.11 eV (7.6%), where the percentages are of those energies' mean size.", "method": "Plane-wave PAW DFT in our DFT code. rev-vdW-DF2 made the structures and vibrations, from starts that learned potentials proposed, and r²SCAN+rVV10, optB88-vdW and RPBE are single points on those structures. optB88-vdW is close kin to rev-vdW-DF2, so their agreement shows little, and RPBE has no dispersion, so it binds large fragments too weakly. A star marks what is adsorbed. Each fragment is alone in its cell on a clean face, where a film that grows is crowded and rough. Energies are electronic, with no zero-point energy unless they say so. The slab is Al48Sc16, with its lowest 32 atoms held, in a cell of 1.16 nm² by 22.5 Å, with a dipole correction. Its k-mesh is 2×2 shifted for structures and 3×3 shifted for energies, which are extrapolated from a Gaussian smearing of 0.2 eV. Each energy had a search for lower electronic states. rev-vdW-DF2's also tested for a magnet, and the other methods have spin only where it found one. Wavenumbers are with the slab held still, so by the reduced mass the stretch of a bond to one of its atoms is too low, by up to about half where that atom is much the lighter. Reactants and products are each at their lowest found, and apart, from runs that aren't among those timed here. Free molecules and solids were relaxed in rev-vdW-DF2 too, in cells and meshes of their own, and each method has one cutoff for them and the slab. Atoms count as bonded within 1.22 times the sum of their covalent radii plus 0.1 Å, and hollows of different stacking aren't told apart.", "search": "The learned potential PET-MAD began 18 scans and 40 guesses with the bonds half made, and refined the lowest, which it also tried at 24 other places. Another learned potential climbed from 32 copies of the lowest tops. DFT tried 1 of the lowest paths, and a lower one may exist. Moves between sites and conformers are taken to be faster than the step. One calculator jumped between all these structures, which is the likely cause of any warning on its trajectory's energy.", "known_errors": ["Against 15 barriers of small molecules on Ru, Rh, Ir and NiAl, derived from measurements (three are those of functionals that match molecular beams, one of them RPBE), the mean absolute error was 0.41 eV (46% of the mean size) in rev-vdW-DF2, 0.50 (55%) in r²SCAN+rVV10, 0.35 (39%) in optB88-vdW and 0.16 (18%) in RPBE. On average rev-vdW-DF2 put the 7 from the gas 0.56 eV (77%) too low, the 5 splittings on the surface 0.29 eV (31%) too low and the 3 recombinations 0.28 eV (22%) too high. In rev-vdW-DF2, 29 differences between them of over 0.2 eV (0.87 on average) were 58% off, and 86% had the right sign. So rev-vdW-DF2 missed our pass mark (0.2 eV and 25%, with differences under 50% off and 85% right in sign). RPBE met it. Trends between faces are barely tested. No measured case had a halogen, a precursor or a large ligand, or was on Mo or a silicide.", "A random 162 steps were searched again on PET-MAD alone, about three times as hard and from another seed. In rev-vdW-DF2 its top was over 0.1 eV lower (about 14% of a typical barrier) in 24, and that much higher in 11. Only 10 of the lower ones were converged saddles that lead to the products, and those were at most 0.5 eV lower.", "As a test of the program alone, VASP made r²SCAN+rVV10 single points on the same structures for 1099 steps of smaller fragments without spin. Its barriers differed from our DFT code's by a mean 0.004 eV (0.6% of their mean size), and by at most 0.03."], "outcome": "On the lowest proposed path DFT couldn't converge this step's saddle, so the barrier is only an estimate, which may be too high or too low. The top is no stationary point: DFT relaxed it with its reacting coordinates held where PET-MAD's path was highest, and with springs on any other bond within the adsorbate that was about to part. ", "reaction_energy_eV": {"rev-vdW-DF2": -1.82, "r²SCAN+rVV10": -1.91, "optB88-vdW": -1.87, "RPBE": -1.61, "range": "0.30 eV, 17% of their mean size (0.09 eV without RPBE)", "signs": "agree"}, "in_rev-vdW-DF2": {"apart": {"HCl*": "Cl to 1 Sc", "Cl*": "Cl to 1 Al and 1 Sc", "H*": "H to 2 Al and 1 Sc"}, "at_the_top": {"bonds_to_the_slab_Å": {"Cl1–Sc(s)": [2.84]}, "own_bonds_Å": {"Cl1–H2": 1.3}, "bader_charge_e": -0.05, "bader_charges_e": {"Cl1": -0.34, "H2": 0.29}, "work_function_eV": {"clean": 4.43, "with_it": 4.19}, "d_band_centre_of_the_bonded_atoms_when_clean_eV": 1.95, "largest_move_of_a_slab_atom_Å": 0.1, "wavenumbers_cm-1": "213i 161i 49 70 105 2715"}}, "notes": ["No barrier was sought between the gas and its adsorbed state."], "run_times": ["a search for a fragment's poses with the learned potential PET-MAD (66 atoms): 137 s on 16 vCPUs (Intel Xeon).", "a search for a step's saddles with the learned potential PET-MAD (66 atoms): 424 s on 16 vCPUs (AMD EPYC).", "rev-vdW-DF2 search for a saddle and its ends in our DFT code, with the learned potential PET-MAD choosing the steps, 2 runs (66 atoms): 199 to 1,567 s each on 16 vCPUs (AMD EPYC).", "rev-vdW-DF2 relaxation of a slab in our DFT code (64 atoms): 17 s on 16 vCPUs (AMD EPYC).", "rev-vdW-DF2 single point on a slab in our DFT code, with a search for lower electronic states, 3 runs (64 to 66 atoms): 12 to 192 s each on 16 vCPUs (AMD EPYC).", "r²SCAN+rVV10 single point on a slab in our DFT code, with a search for lower electronic states, 2 runs (64 to 66 atoms): 69 to 86 s each on 16 vCPUs (AMD EPYC).", "optB88-vdW single point on a slab in our DFT code, with a search for lower electronic states, 2 runs (64 to 66 atoms): 29 to 41 s each on 16 vCPUs (AMD EPYC, Intel Xeon).", "RPBE single point on a slab in our DFT code, with a search for lower electronic states, 2 runs (64 to 66 atoms): 25 to 30 s each on 16 vCPUs (AMD EPYC).", "searches for saddles and their ends with a learned potential, and not DFT (66 atoms): 7 s on one shared H100.", "rev-vdW-DF2 force constants of an adsorbate by finite differences in our DFT code (66 atoms): 140 s on 16 vCPUs (AMD EPYC)."]}